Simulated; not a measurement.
{"formula": "InGa3N4", "space_group": "Cm", "property": "point defect", "of": {"defect": "Ga on In's site"}, "method": {"name": "HSE06 supercell at one k-point, with the atoms held where r²SCAN left them after a search in PBEsol, and corrected for its size", "program": "VASP 6.6.1, with our DFT code for the band gap and the permittivities, and pydefect 0.10.1 for the correction", "known_error": "This sort of defect wasn't checked systematically, but donors' levels deeper than 0.1 eV were 0.3 eV from measured ones on average, and anion vacancies' 0.5 eV."}, "notes": ["Charges from +2 to −2 were calculated, in a supercell of 72 atoms whose images lie 9.8 Å apart. There, at one mean-value k-point, away from Γ, VASP relaxed 14 defect structures with PBEsol, and then, with r²SCAN, the best at each charge that the defect held. A relaxation stops, often at its first step in the second functional, once it is predicted to gain under 4 meV more in the first or 8 meV in the second, and that gain is counted. One that runs out of steps may have up to 50 meV left. The size correction (after Kumagai and Oba) uses a static permittivity of 10.6 to 11.5 by axis.", "VASP then ran HSE06 on one of the defect's structures and on the perfect cell, with the atoms held. Those are the states that were stable in r²SCAN or might become so, and the hybrid hasn't tested any other charge. The valence-band top is the perfect cell's highest level, moved by r²SCAN's step from its k-point to the true top, and the gap of 2.2 eV is HSE06's by our DFT code.", "An electron that might trap itself beside it wasn't sought. Only the nearest neighbours are listed, so longer bonds may be left out.", "The remaining notes are on the crystal's structure and ground state.", "The gap in r²SCAN is typically 20 to 30% too narrow, by our tests."], "values": {"host_band_gap_eV": 2.18, "stable_charges": [0], "transition_levels": []}, "structure": {"cell": {"a": 12.063, "b": 3.266, "c": 5.681, "beta": 117.8}, "sites": [["In", "2a", 0, 0, 0], ["Ga", "2a", 0.2459, 0, 0.5812], ["Ga", "2a", 0.4981, 0, 0.5038], ["Ga", "2a", 0.7542, 0, 0.0913], ["N", "2a", 0.1994, 0, 0.1997], ["N", "2a", 0.4265, 0, 0.7427], ["N", "2a", 0.6864, 0, 0.6925], ["N", "2a", 0.9374, 0, 0.2919]], "relaxed_in": "r²SCAN", "starting_structure": "an ordered model of a disordered alloy, made by putting other elements into a structure from the Materials Project or the Crystallography Open Database and relaxing it with the learned potential PET-OMat"}, "ground_state": {"method": "r²SCAN", "program": "our DFT code", "energy_above_hull_meV_per_atom": 55, "magnetic_order": "none"}, "notes_on_the_results": {"notes": ["The defect is neutral at every Fermi level, with no level found in the gap. No positive state was found to be stable in the gap. No negative state was found to be stable in the gap.", "Counting from the valence-band top, the study from r²SCAN's energies, in the same gap, has no level in the gap.", "At a charge of 0, it has 4 N at 1.93 to 1.98 Å, where In had 4 N at 2.09 to 2.13 Å."]}, "run_times": {"this_property": ["Our DFT code, r²SCAN single point (8 atoms, 96 k-points): 4 s on 4 vCPUs (AMD EPYC).", "Our DFT code, HSE06 single point with band energies (8 atoms, 225 k-points, bands at 1 k-point): 77 s on 16 vCPUs (AMD EPYC).", "Our DFT code, r²SCAN single point with band energies (8 atoms, 225 k-points, bands at 4 k-points): 9 s on 4 vCPUs (AMD EPYC).", "Our DFT code, r²SCAN DFPT Γ-point phonons, permittivity and Born charges with their ground state (8 atoms, 240 k-points, 1,080-point k-mesh for the density and further k-points of its own for the field's response): 61 s on 16 vCPUs (AMD EPYC).", "pydefect, finite-size charge corrections, 15 runs: 2 to 3 s each on 4 vCPUs, summing to 32 s.", "Its runs, timed or not, include those on the perfect crystal, and the semilocal search for the defect's structures."]}}